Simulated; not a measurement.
{"formula": "MgTi3Se6", "space_group": "P2_1/m", "property": "band gap", "method": {"name": "HSE06, without phonons or spin–orbit coupling", "program": "dft", "known_error": "In our tests on 44 magnetic insulators of 3d metals, HSE06 missed the measured gap, mostly an edge of absorption, by 0.7 eV on average, and was usually too wide."}, "notes": ["HSE06 can hold up moments and open a false gap in a compound that is really a metal, as many with one d electron or a mixed valence are.", "The remaining notes are on the crystal's structure and ground state.", "Without a U, r²SCAN+rVV10 can turn an insulating sulfide or selenide with moments into a metal, as r²SCAN did GaV₄S₈ in our tests, though most such metals had no gap in HSE06 either.", "r²SCAN+rVV10 can give a metal moments that are too large, or that the real one lacks, and can choose the wrong order."], "caution": "Some of these results are doubtful; see the notes after them.", "values": {"band_gap_eV": 0.48, "gap_type": "direct", "valence_top_at": "Γ", "conduction_bottom_at": "Γ", "least_direct_gap_eV": 0.48, "sizes_of_the_largest_moments_within_atomic_spheres_μB": {"Ti": 0.84}}, "structure": {"cell": {"a": 6.312, "b": 3.646, "c": 18.505, "beta": 90.7}, "sites": [["Mg", "2e", 0.2402, 0.25, 0.0011], ["Ti", "2e", 0.2499, 0.25, 0.4992], ["Ti", "2e", 0.2762, 0.25, 0.1809], ["Ti", "2e", 0.2793, 0.25, 0.8189], ["Se", "2e", 0.5819, 0.25, 0.4204], ["Se", "2e", 0.5839, 0.25, 0.0867], ["Se", "2e", 0.5879, 0.25, 0.7374], ["Se", "2e", 0.9147, 0.25, 0.9098], ["Se", "2e", 0.9166, 0.25, 0.2487], ["Se", "2e", 0.9208, 0.25, 0.5803]], "relaxed_in": "r²SCAN+rVV10", "starting_structure": "a calculated one from the Open Quantum Materials Database"}, "ground_state": {"method": "r²SCAN+rVV10", "program": "dft", "energy_above_hull_meV_per_atom": 82, "band_gap_eV": 0.0, "magnetic_order": "ferromagnetic", "kind_of_order_is_decided_in_this_method": false}, "notes_on_the_results": {"notes": ["Both edges belong to the majority spin.", "HSE06's state is the lower of two that were found with the d or f orbitals filled differently, by 11 meV per atom.", "The remaining notes are on the crystal's structure and ground state.", "The crystal's relaxation began in space group P-3m1 with 10 atoms in the primitive cell, and didn't keep that symmetry.", "The magnetic order is undecided, since the lowest states are too close to rank with confidence."]}, "run_times": {"this_property": ["HSE06 single point with band energies (20 atoms, 42 k-points, bands at 12 k-points, spin-polarised): 20 min on 32 vCPUs (Intel Xeon).", "PBEsol+U single point, 6 runs (20 atoms, 8 k-points, spin-polarised): 25 to 51 s each on 4 vCPUs (Intel Xeon), summing to 3.6 min.", "PBEsol+U search for the lowest filling of the orbitals (20 atoms, 8 k-points, spin-polarised, light settings): 7.5 min on 16 vCPUs (Intel Xeon).", "HSE06 single point with band energies, 2 runs (20 atoms, 42 k-points, spin-polarised): 5.3 min (bands at 12 k-points) and 6.2 min (bands at 7 k-points) on 32 vCPUs (Intel Xeon).", "Together these used 19 vCPU-hours."]}}